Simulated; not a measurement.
{"formula": "Sr2AuGa5", "space_group": "Cmcm", "property": "electric field gradients and quadrupole couplings", "method": {"name": "r²SCAN", "program": "dft", "known_error": "These runs use's own PAW data, which differ from the ground state's."}, "notes": ["The gradients are for atoms at rest. Vzz is the tensor's principal value of largest size. A coupling is the size of eQVzz/h, for the isotope's tabulated quadrupole moment Q (Stone, IAEA, INDC(NDS)-0833, 2021). A site's number counts its element's sites in the structure's order.", "Spin–orbit coupling is left out, which can move the gradients at and beside Au. In our tests it moved some heavy elements' by next to nothing, and Bi's in Bi₂Se₃ by over half."], "structure": {"cell": {"a": 4.424, "b": 17.353, "c": 9.25}, "sites": [["Sr", "4a", 0, 0, 0], ["Sr", "4c", 0, 0.2014, 0.25], ["Au", "4c", 0, 0.5602, 0.25], ["Ga", "4c", 0, 0.4116, 0.25], ["Ga", "8f", 0, 0.187, 0.6085], ["Ga", "8f", 0, 0.352, 0.5168]], "relaxed_in": "r²SCAN", "starting_structure": "a calculated one from the Alexandria database"}, "values": {"sites": {"Sr1": {"Vzz_1e21_V_per_m2": 2.56, "asymmetry": 0.75, "isotope": "87Sr", "quadrupole_coupling_size_MHz": 18.9, "highest_NQR_line_MHz": 3.0}, "Sr2": {"Vzz_1e21_V_per_m2": -3.11, "asymmetry": 0.49, "isotope": "87Sr", "quadrupole_coupling_size_MHz": 22.9, "highest_NQR_line_MHz": 3.74}, "Au": {"Vzz_1e21_V_per_m2": 38.3, "asymmetry": 0.22, "Vzz_axis": "along a", "isotope": "197Au", "quadrupole_coupling_size_MHz": 507, "highest_NQR_line_MHz": 255}, "Ga1": {"Vzz_1e21_V_per_m2": 6.16, "asymmetry": 0.02, "isotope": "69Ga", "quadrupole_coupling_size_MHz": 25.5, "highest_NQR_line_MHz": 12.7}, "Ga2": {"Vzz_1e21_V_per_m2": 6.16, "asymmetry": 0.78, "isotope": "69Ga", "quadrupole_coupling_size_MHz": 25.5, "highest_NQR_line_MHz": 14.0}, "Ga3": {"Vzz_1e21_V_per_m2": 4.98, "asymmetry": 0.02, "isotope": "69Ga", "quadrupole_coupling_size_MHz": 20.6, "highest_NQR_line_MHz": 10.3}}}, "ground_state": {"method": "r²SCAN", "program": "dft", "energy_above_hull_meV_per_atom": 45, "magnetic_order": "none"}, "notes_on_the_results": {"notes": ["By Löwdin's projections in the DFT code, Au's d orbitals hold 9.61 electrons, and dxy + dx²−y² − (dxz + dyz)/2 − dz² is −0.05, with z along the axis of Vzz. These counts move charge from anions to cations, so they compare only between sites with like neighbours, and to about 0.03 electron. A positive imbalance makes Vzz more positive, but uneven p orbitals, which aren't counted, often outweigh it.", "The gradient at Au is less sure than the known error says. Those of linear gold(I) were 11 to 38% too small, and those of square-planar gold(III) up to 1.9 mm/s off, most of all where the measured one is near zero.", "At Sr1, Sr2, Ga1, Ga2 and Ga3, a coarser mesh of k-points may change the gradient by up to a quarter, or by 0.04 × 10²¹ V/m² where it is small."]}, "run_times": {"this_property": ["r²SCAN single point with electric field gradients (16 atoms, 600 k-points): 70 s on 4 vCPUs (Intel Xeon).", "r²SCAN single point with electric field gradients on a coarser k-mesh as a check (16 atoms, 270 k-points): 1.9 min on 4 vCPUs (Intel Xeon).", "r²SCAN single point (16 atoms, 270 k-points): 31 s on 16 vCPUs (AMD EPYC).", "Together these used 21 vCPU-minutes."]}}